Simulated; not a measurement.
{"series": "Loss of F from AlFₙ(OH)₃₋ₙ as a radical, in the gas", "what_changes": "the number of F ligands, n", "about": "These values are gathered from the members' own records, and the series may have further members that aren't given here. A pair of members is compared in the methods that have both. The methods disagree on it if two put it in opposite orders, each by more than any stated margin, and it's otherwise too close to tell if one is within that margin. Signs are counted likewise. A percentage is null where the mean size is within the margin. Agreement between methods doesn't show that they're right.", "quantities": [{"quantity": "the reaction's enthalpy at 298 K, in kJ/mol", "methods_and_checks": ["Single points, in Gaussian bases, on PBE0-D3(BJ) structures, with shared vibrational and spin–orbit terms. CCSD(T) is in a triple-zeta basis, with MP2's correction to quadruple zeta. A member may never have been made. The check that follows covers only the members that are marked as within it. On 36 measured main-group bond enthalpies (nearly all to H, halogens or alkyls, and none of them to Ga or In), ωB97M-V is off by a mean of 10 kJ/mol (3.1%), and passes the marks that were set beforehand."], "members": [{"member": "AlF(OH)2", "ωB97M-V": 657.3, "PBE0-D3(BJ)": 627.9, "r²SCAN-D4": 638.6, "ωB97M(2)": 647.6, "CCSD(T)": 658.3}, {"member": "AlF3", "ωB97M-V": 644.4, "PBE0-D3(BJ)": 616.8, "r²SCAN-D4": 629.1, "ωB97M(2)": 632.5, "CCSD(T)": 647.5}], "agreement": {"margin": 4.0, "all methods": {"on_each_member's_sign": {"agree": 2, "disagree": 0}, "on_each_pair's_order": {"agree": 1, "disagree": 0}}, "PBE0-D3(BJ) against ωB97M-V": {"on_each_member's_sign": {"agree": 2, "disagree": 0}, "on_each_pair's_order": {"agree": 1, "disagree": 0}, "mean_difference": -28.5, "mean_absolute_difference_as_percent_of_the_mean_size": 4.4, "mean_absolute_difference_in_changes_between_members_as_percent_of_their_mean_size": 14.0}, "r²SCAN-D4 against ωB97M-V": {"on_each_member's_sign": {"agree": 2, "disagree": 0}, "on_each_pair's_order": {"agree": 1, "disagree": 0}, "mean_difference": -17.0, "mean_absolute_difference_as_percent_of_the_mean_size": 2.6, "mean_absolute_difference_in_changes_between_members_as_percent_of_their_mean_size": 26.4}, "ωB97M(2) against ωB97M-V": {"on_each_member's_sign": {"agree": 2, "disagree": 0}, "on_each_pair's_order": {"agree": 1, "disagree": 0}, "mean_difference": -10.8, "mean_absolute_difference_as_percent_of_the_mean_size": 1.7, "mean_absolute_difference_in_changes_between_members_as_percent_of_their_mean_size": 17.1}, "CCSD(T) against ωB97M-V": {"on_each_member's_sign": {"agree": 2, "disagree": 0}, "on_each_pair's_order": {"agree": 1, "disagree": 0}, "mean_difference": 2.05, "mean_absolute_difference_as_percent_of_the_mean_size": 0.3, "mean_absolute_difference_in_changes_between_members_as_percent_of_their_mean_size": 16.3}}}, {"quantity": "the length of the bond that breaks, in Å", "methods_and_checks": ["Relaxed in PBE0-D3(BJ), in the DFT code. On 33 measured gas-phase bond lengths, PBE0-D3(BJ) is off by a mean of 0.009 Å (0.5%), and passes the marks that were set beforehand."], "members": [{"member": "AlF(OH)2", "PBE0-D3(BJ)": 1.642}, {"member": "AlF3", "PBE0-D3(BJ)": 1.629}]}]}